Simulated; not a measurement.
{"formula": "Zr3BP", "space_group": "Cmcm", "property": "Bader charges", "method": {"name": "r²SCAN, with Bader's analysis of the density", "program": "our DFT code", "known_error": "In our tests on over 100 crystals, our DFT code's and VASP's mean charges of an element differed by 0.01 e in the median, and by about 0.3 e at most, in perchlorates, where our DFT code's match a calculation with all the electrons."}, "notes": ["Sites are numbered by element in the order of the structure's list, and are given only where an element's atoms differ by 0.05 e or more.", "A Bader charge is not an oxidation state: in a salt it's usually smaller, and in an alloy it also counts how the atoms share the space.", "Our own script averages the atoms' charges, and gives any maximum of the density on a bond between two like atoms of a non-metal or metalloid to those atoms.", "Electrons between the atoms, as in an electride, count as an atom's unless the density has a maximum there."], "values": {"mean_charges_e": {"Zr": 1.35, "B": -2.18, "P": -1.88}, "charges_of_unlike_sites_e": {"Zr1": 1.43, "Zr2": 1.31}, "mean_basin_volumes_Å3": {"Zr": 15.6, "B": 17.0, "P": 23.7}}, "structure": {"cell": {"a": 3.576, "b": 10.935, "c": 8.941}, "sites": [["Zr", "4c", 0, 0.0661, 0.25], ["Zr", "8f", 0, 0.3624, 0.0562], ["B", "4a", 0, 0, 0], ["P", "4c", 0, 0.7502, 0.25]], "relaxed_in": "r²SCAN", "starting_structure": "a calculated one from the Open Quantum Materials Database"}, "ground_state": {"method": "r²SCAN", "program": "our DFT code", "energy_above_hull_meV_per_atom": 68, "magnetic_order": "none"}, "run_times": {"this_property": ["Our DFT code, r²SCAN single point with Bader charges (10 atoms, 576 k-points): 37 s on 4 vCPUs (Intel Xeon)."]}}